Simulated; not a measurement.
{"formula": "Ti10Sn3Sb3", "space_group": "P-62m", "property": "Bader charges", "method": {"name": "r²SCAN, with Bader's analysis of the density", "program": "our DFT code", "known_error": "In our tests on over 100 crystals, our DFT code's and VASP's mean charges of an element differed by 0.01 e in the median, and by about 0.3 e at most, in perchlorates, where our DFT code's match a calculation with all the electrons."}, "notes": ["Sites are numbered by element in the order of the structure's list, and are given only where an element's atoms differ by 0.05 e or more.", "A Bader charge is not an oxidation state: in a salt it's usually smaller, and in an alloy it also counts how the atoms share the space.", "Our own script averages the atoms' charges, and gives any maximum of the density on a bond between two like atoms of a non-metal or metalloid to those atoms.", "Electrons between the atoms, as in an electride, count as an atom's unless the density has a maximum there.", "The values leave out spin–orbit coupling.", "The remaining notes are on the crystal's structure and ground state.", "r²SCAN can give a metal moments that are too large, or that the real one lacks, and can choose the wrong order."], "values": {"mean_charges_e": {"Ti": 0.99, "Sn": -1.63, "Sb": -1.69}, "charges_of_unlike_sites_e": {"Ti1": 1.08, "Ti2": 0.93, "Ti3": 0.98}, "mean_basin_volumes_Å3": {"Ti": 13.3, "Sn": 27.9, "Sb": 28.6}}, "structure": {"cell": {"a": 8.043, "c": 5.4}, "sites": [["Ti", "3f", 0.2577, 0, 0], ["Ti", "3g", 0.7787, 0, 0.5], ["Ti", "4h", "1/3", "2/3", 0.2475], ["Sn", "3f", 0.6169, 0, 0], ["Sb", "3g", 0.3976, 0, 0.5]], "relaxed_in": "r²SCAN", "starting_structure": "a calculated one, made by putting other elements into a structure from the Materials Project or the Crystallography Open Database and relaxing it with the learned potential PET-OMat"}, "ground_state": {"method": "r²SCAN", "program": "our DFT code", "energy_above_hull_meV_per_atom": 18, "magnetic_order": "ferromagnetic"}, "run_times": {"this_property": ["Our DFT code, r²SCAN single point with Bader charges (16 atoms, 324 k-points, spin-polarised): 55 s on 16 vCPUs (AMD EPYC)."]}}